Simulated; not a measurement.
{"formula": "KTbS2", "space_group": "R-3m", "property": "dielectric response", "method": {"name": "r²SCAN perturbation theory for the field, and r²SCAN+rVV10 finite displacements for the vibrations, at 0 K", "program": "our DFT code", "known_error": "In our tests against measurements, in r²SCAN, electronic permittivities of main-group and closed-shell compounds were typically 4% too high (65 crystals), and static ones under 20 were 4% off (85, mostly measured at room temperature), but no tested crystal had 4f in the core without being an oxide."}, "notes": ["The indices and the reflectance, at normal incidence, hold well below the gap and above the vibrations, and the polarisability is by Clausius and Mossotti's relation. A single permittivity is a mean over directions, and the single index and the reflectance follow from the mean electronic permittivity. The principal indices are listed lowest first, and the birefringence is their spread.", "Tensors have x along a and y in the plane of a and b, and a Born tensor is that of the atom at its site's listed position, with a row for each direction of the field.", "The listed frequencies are harmonic, at Γ and transverse, with each degenerate set given once. Stability away from Γ wasn't calculated.", "The remaining notes are on the crystal's structure and ground state.", "Tb is calculated as trivalent, with its 4f electrons held in the core, so their moment and levels are left out. Its PAW file is pslibrary's, regenerated with an added f projector that was set by agreement with VASP.", "The gap in r²SCAN+rVV10 is usually too narrow, but the 4f levels that are left out, above all Pr's and Tb's, can really lie inside a wide gap, and make the real one narrower still."], "values": {"static_permittivity": 11.2, "electronic_permittivity": 4.53, "ionic_permittivity": 6.66, "refractive_index": 2.13, "principal_refractive_indices": [1.95, 2.214, 2.214], "birefringence": 0.263, "reflectance_below_the_gap": 0.13, "electronic_polarisability_Å3_per_formula_unit": 13.2, "static_permittivity_tensor": [[13.3, 0, 0], [0, 13.3, 0], [0, 0, 6.96]], "electronic_permittivity_tensor": [[4.9, 0, 0], [0, 4.9, 0], [0, 0, 3.8]], "born_charges_e": [{"site": "K", "mean": 1.23, "tensor": [[1.0, 0, 0], [0, 1.0, 0], [0, 0, 1.67]]}, {"site": "Tb", "mean": 3.51, "tensor": [[4.3, 0, 0], [0, 4.3, 0], [0, 0, 1.93]]}, {"site": "S", "mean": -2.37, "tensor": [[-2.65, 0, 0], [0, -2.65, 0], [0, 0, -1.8]]}], "infrared_active_frequencies_cm-1": [104, 171, 184, 243], "permittivity_that_each_adds": [0.2, 0.48, 5.41, 0.57], "other_optical_frequencies_cm-1": [219, 278], "highest_polar_longitudinal_frequency_cm-1": 302}, "structure": {"cell": {"a": 4.037, "c": 21.801}, "sites": [["K", "3a", 0, 0, 0], ["Tb", "3b", 0, 0, 0.5], ["S", "6c", 0, 0, 0.2351]], "relaxed_in": "r²SCAN+rVV10", "starting_structure": "a measured one from the Crystallography Open Database"}, "ground_state": {"method": "r²SCAN+rVV10", "program": "our DFT code", "energy_above_hull_meV_per_atom": 0, "magnetic_order_without_4f_moments": "none"}, "notes_on_the_results": {"notes": ["Of the 6.66 that the ions add to the mean permittivity, 5.41 comes from the vibration at 184 cm⁻¹ (kinetic energy 75% S and 16% Tb) and 0.57 from that at 243 cm⁻¹ (71% S and 29% Tb). The lowest vibration that adds 0.1 or more is at 104 cm⁻¹ (76% K and 24% Tb), and adds 0.20. The polar vibrations' mean frequency, weighted by what each adds and taken over inverse squares, is 181 cm⁻¹.", "The lowest optical vibration's kinetic energy is 76% K and 24% Tb, and the highest one's 100% S.", "The structure's symmetry forbids piezoelectricity."]}, "run_times": {"this_property": ["Our DFT code, r²SCAN+rVV10 finite-difference Γ-point phonons with their ground state (4 atoms, 108 k-points): 2.9 min on 4 vCPUs (AMD EPYC).", "Our DFT code, r²SCAN DFPT permittivity and Born charges with their ground state (4 atoms, 108 k-points, 256-point k-mesh for the field's response in a reduced basis, 400-point k-mesh for the sum of the electric susceptibility): 77 s on 4 vCPUs (AMD EPYC).", "Together these used 17 vCPU-minutes."]}}